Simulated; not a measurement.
{"formula": "C4H12BN", "space_group": "P-1", "property": "effective masses", "method": {"name": "r²SCAN+rVV10 without spin–orbit coupling or phonons, as the bare bands' conductivity masses, averaged over each edge's carriers at 300 K", "program": "The DFT code and BoltzTraP2 26.3.1"}, "notes": ["A carrier's mass is the harmonic mean over directions.", "The distance to the next band is the least at one k-point, among the states within 0.1 eV of the edge.", "The calculated cell is nearly 2 copies of a smaller one. That folds the bands, so the next band can be the same one, brought from another wavevector.", "The remaining notes are on the crystal's structure and ground state.", "In a crystal of molecules, the gap in r²SCAN+rVV10 was typically 35 to 45% narrower than by G₀W₀ in our tests."], "caution": "Some of these results are doubtful; see the notes after them.", "structure": {"cell": {"a": 5.178, "b": 5.47, "c": 9.651, "alpha": 80.46, "beta": 85.75, "gamma": 73.31}, "sites": [["C", "2i", 0.0764, 0.2612, 0.3709], ["C", "2i", 0.201, 0.0501, 0.2818], ["C", "2i", 0.2285, 0.6319, 0.6444], ["C", "2i", 0.2987, 0.5249, 0.7981], ["H", "2i", 0.1125, 0.8889, 0.3106], ["H", "2i", 0.1287, 0.183, 0.4803], ["H", "2i", 0.1714, 0.4183, 0.3404], ["H", "2i", 0.1886, 0.6567, 0.0251], ["H", "2i", 0.2273, 0.0025, 0.0722], ["H", "2i", 0.2388, 0.2889, 0.0963], ["H", "2i", 0.2243, 0.3538, 0.8288], ["H", "2i", 0.2645, 0.9242, 0.8716], ["H", "2i", 0.3072, 0.4854, 0.5755], ["H", "2i", 0.3227, 0.7879, 0.6069], ["H", "2i", 0.4189, 0.9763, 0.2941], ["H", "2i", 0.5179, 0.4542, 0.8081], ["B", "2i", 0.172, 0.7383, 0.8993], ["N", "2i", 0.1452, 0.1476, 0.1306]], "relaxed_in": "r²SCAN+rVV10", "starting_structure": "a measured one from the Crystallography Open Database"}, "values": {"electron_mass_mₑ": 1.5, "electron_masses_by_direction_mₑ": {"at 30° from [1−11]": 0.81, "at 16° from [011]": 2.3, "at 22° from [11−1]": 2.9}, "electron_density_of_states_mass_mₑ": 1.7, "effective_density_of_conduction_states_at_300_K_per_cm3": 5.7e+19, "distance_to_the_next_conduction_band_eV": 0.86, "hole_mass_mₑ": 4.6, "hole_masses_by_direction_mₑ": {"at 8° from b": 2.1, "at 9° from [10−1]": 6.6, "at 27° from the normal to the bc plane": 31}, "hole_density_of_states_mass_mₑ": 7.3, "effective_density_of_valence_states_at_300_K_per_cm3": 5e+20, "distance_to_the_next_valence_band_eV": 0.03}, "ground_state": {"method": "r²SCAN+rVV10", "program": "dft", "energy_above_hull_meV_per_atom": 164, "magnetic_order": "none"}, "notes_on_the_results": {"notes": ["The remaining notes are on the crystal's structure and ground state.", "Its volume ends 8% smaller than in the measured structure from which it began. The calculation leaves out thermal and zero-point expansion."], "on_the_method": {"known_error": "We have no test on crystals of molecules or on bands as narrow as its holes', whose masses depend strongly on the functional, and whose real carriers often hop as small polarons."}}, "run_times": {"this_property": ["r²SCAN+rVV10 single point with band energies, 6 runs (36 atoms, 40 k-points): from 6 s (bands at 1 k-point) to 14 s (bands at 320 k-points) on 16 vCPUs (AMD EPYC), summing to 57 s.", "BoltzTraP2, band interpolation and Boltzmann transport (36 atoms, 5 bands, 642 irreducible k-points): 10 s on 4 vCPUs (AMD EPYC).", "Together these used 16 vCPU-minutes."]}}